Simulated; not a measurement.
{"formula": "LaCrSeO6", "space_group": "P-31c", "property": "lattice thermal conductivity", "of": {"temperature_K": 300}, "method": {"name": "the phonons' Boltzmann equation with three-phonon, four-phonon and isotope scattering but none by spins, and wave-like tunnelling between branches, on forces from r²SCAN+U", "program": "The DFT code, phono3py 4.13 and FourPhonon 1.3, with our own scripts for the force constants", "known_error": "In our test of r²SCAN near 300 K on 44 crystals that are bonded in three dimensions, it lay typically 13% above single crystals' measured values and 50% above polycrystals', and one in ten was off by a factor of 2. None of those was a metal or a magnet, or held hydrogen."}, "notes": ["The crystal is taken as perfectly ordered, and any mixing of its elements on one kind of site, as in a solid solution, would usually lower the conductivity, and greatly if their masses differ widely.", "The conductivity is a mean over directions, for the perfect lattice as it is at 0 K, whether or not that survives to this temperature.", "The force constants were fitted to the forces in 40 randomly displaced supercells, with Born charges found by perturbation theory with PBEsol+U, on the crystal as relaxed in that, with a U of 2.8 eV on Cr.", "The strongest bonds set the cubic forces' share, which says little of a loosely held atom.", "The carriers' medians are weighted by the heat that each mode carries, and that of the free path needn't be the product of the other two. These medians follow whichever modes still carry the heat, so more scattering can raise them.", "Branches are counted from the lowest at each wavevector.", "The phonons' mesh has 405 wavevectors, and a listed mode's share of the heat is that of all its equivalent wavevectors together. The modes nearest Γ also stand for the longer waves that the mesh misses, so their shares, and those of the lowest frequencies, depend on the mesh.", "Tunnelling between branches is in the conductivity, and is left out of the shares of the heat and of the medians.", "The heat capacity and the diffusivity too are the vibrations' alone.", "Wavevectors q are in the reciprocal axes of the conventional cell.", "The remaining notes are on the crystal's structure and ground state.", "In our tests on oxides, the gap in r²SCAN with a U missed measured ones by 0.5 eV on average, and was about as often too wide as too narrow.", "r²SCAN+U can choose the wrong magnetic order, or give one to a crystal that really has none."], "caution": "Some of these results are doubtful; see the notes after them.", "structure": {"cell": {"a": 5.02, "c": 10.336}, "sites": [["La", "2b", 0, 0, 0], ["Cr", "2c", "1/3", "2/3", 0.25], ["Se", "2d", "2/3", "1/3", 0.25], ["O", "12i", 0.0247, 0.3871, 0.6498]], "relaxed_in": "r²SCAN+U (U = 1 eV on Cr)", "starting_structure": "a calculated one from the Open Quantum Materials Database"}, "values": {"conductivity_W_per_m_K": 7.1, "conductivity_by_axis_W_per_m_K": {"a": 7.9, "b": 7.9, "c": 5.4}, "isotopically_pure_conductivity_W_per_m_K": 7.1, "conductivity_in_100_nm_grains_W_per_m_K": 5.4, "conductivity_by_axis_within_one_100_nm_grain_W_per_m_K": {"a": 6.1, "b": 6.1, "c": 4.0}, "frequency_below_which_heat_is_carried_in_100_nm_grains_cm-1": {"50%": 90, "90%": 345}, "percent_of_heat_by_the_lowest_three_branches_in_100_nm_grains": 44, "lattice_thermal_diffusivity_mm2_per_s": 2.9, "isochoric_heat_capacity_MJ_per_m3_K": 2.41, "heat_carriers": {"median_free_path_nm": 17, "median_speed_km_per_s": 2.7, "median_lifetime_ps": 7.2, "percent_of_heat_capacity_that_carries_half_the_heat": 2.6}, "frequency_below_which_heat_is_carried_cm-1": {"50%": 79, "90%": 320}, "percent_of_heat_by_frequency_cm-1": {"0 to 50": 20, "50 to 100": 45, "100 to 150": 12, "150 to 200": 5, "200 to 250": 3, "250 to 300": 3, "300 to 350": 4, "350 to 400": 4, "over 400": 4}, "percent_of_heat_by_branch": {"1": 15, "2": 16, "3": 23, "4": 5, "5": 8, "6": 3, "7 to 54": 29}, "modes_that_carry_the_most_heat": [{"branch": 3, "at": "q = (1/9, 0, 0)", "equivalent_wavevectors": 6, "frequency_cm-1": 60, "speed_km_per_s": 6.6, "lifetime_ps": 22, "percent_of_heat": 7.5}, {"branch": 3, "at": "q = (1/9, 0, 1/5)", "equivalent_wavevectors": 12, "frequency_cm-1": 69, "speed_km_per_s": 6.0, "lifetime_ps": 10, "percent_of_heat": 4.8}, {"branch": 2, "at": "q = (1/9, 0, 1/5)", "equivalent_wavevectors": 12, "frequency_cm-1": 37, "speed_km_per_s": 3.4, "lifetime_ps": 32, "percent_of_heat": 4.7}, {"branch": 1, "at": "q = (1/9, 0, 1/5)", "equivalent_wavevectors": 12, "frequency_cm-1": 35, "speed_km_per_s": 3.9, "lifetime_ps": 21, "percent_of_heat": 4.0}, {"branch": 3, "at": "q = (0, 0, 1/5)", "equivalent_wavevectors": 2, "frequency_cm-1": 40, "speed_km_per_s": 6.0, "lifetime_ps": 41, "percent_of_heat": 3.0}, {"branch": 2, "at": "q = (1/9, 0, 0)", "equivalent_wavevectors": 6, "frequency_cm-1": 35, "speed_km_per_s": 4.0, "lifetime_ps": 16, "percent_of_heat": 2.1}, {"branch": 5, "at": "q = (1/9, 0, 2/5)", "equivalent_wavevectors": 12, "frequency_cm-1": 90, "speed_km_per_s": 4.6, "lifetime_ps": 8.5, "percent_of_heat": 1.8}, {"branch": 5, "at": "q = (1/9, 1/9, 0)", "equivalent_wavevectors": 6, "frequency_cm-1": 96, "speed_km_per_s": 4.8, "lifetime_ps": 9.0, "percent_of_heat": 1.2}], "heat_capacity_weighted_anharmonic_linewidth_percent_of_frequency": 1.1, "cubic_forces_at_classical_thermal_displacements_percent_of_harmonic": 12, "four_phonon_percent_of_heat_carrying_phonons_scattering": 5, "tunnelling_percent_of_conductivity": 6}, "ground_state": {"method": "r²SCAN+U", "program": "dft", "energy_above_hull_meV_per_atom": 52, "magnetic_order": "antiferromagnetic"}, "notes_on_the_results": {"notes": ["The forces are those of the antiferromagnetic state that was calculated, at 0 K. Its spins then have less symmetry than the crystal, so the fit averages the force constants over their domains, and misses the harmonic forces by 0.9%. Heat that the spins carry is left out, and so is their scattering of phonons. That scattering would lower the lattice's part, above all where the spins are disordered. In our test at 300 K, MnF₂, MnO and MnTe, and NiO and Fe₂O₃ with a U, came out at 0.7 to 1.4 times their measured conductivities, but Cr₂O₃ at 3.4 times.", "The conductivity would be 5% higher without four-phonon scattering, and unchanged in the relaxation-time approximation.", "Our own correction for the longest sound waves, which phono3py's mesh samples poorly, gives 10% of the conductivity.", "The grains' walls are taken to scatter every phonon. The conductivity in grains includes 0.41 W/(m K) of tunnelling, which was calculated again with the walls' scattering added to the modes' widths. The values by axis within one grain include tunnelling.", "Tunnelling isn't calculated again for the mean values without four-phonon scattering and with one isotope of each element, but is held at 0.41 W/(m K).", "By the fitted force constants, the lowest optical mode at Γ is 91 cm⁻¹, moving the atoms mostly perpendicular to c, with 44% of its kinetic energy on O, 34% on Se and 23% on Cr; and the lowest mode of the waves that double the cell, at M, is 34 cm⁻¹, moving the atoms mostly perpendicular to c, with 57% of its kinetic energy on La, 23% on O and 12% on Se. Under 40 cm⁻¹ the fit can be off by tens of cm⁻¹, and can hide a weak instability. A mode can be low because its atoms are heavy, so these shares needn't show which atom is held most loosely.", "A separate calculation of its harmonic spectrum, by frozen waves, found no imaginary mode at its own wavevectors."]}, "run_times": {"this_property": ["Drawing of randomly displaced supercells: 3 s on 4 vCPUs (AMD EPYC).", "r²SCAN+U single point, 44 runs (spin-polarised): from 32 s (180 atoms, 2 k-points) to 3.0 min (144 atoms, 4 k-points) on 16 vCPUs, summing to 51 min.", "PBEsol+U single point, 2 runs (36 atoms, spin-polarised): 11 s (24 k-points) and 41 s (96 k-points) on 16 vCPUs (Intel Xeon).", "PBEsol+U relaxation (36 atoms, 24 k-points, spin-polarised, 5 steps): 16 s on 16 vCPUs (Intel Xeon).", "PBEsol+U single point with band energies, 2 runs (36 atoms, 96 k-points, spin-polarised): 26 s (bands at 28 k-points) and 36 s (bands at 65 k-points) on 16 vCPUs (AMD EPYC).", "PBEsol+U DFPT permittivity and Born charges with their ground state (36 atoms, 40 k-points, further k-points of its own for the field's response, spin-polarised): 1.9 min on 16 vCPUs (Intel Xeon).", "phono3py and FourPhonon, phonon Boltzmann transport with three-phonon scattering and randomly sampled four-phonon processes, after a fit of force constants to given forces (18 atoms, 405 three-phonon q-points): 3.3 min on 16 vCPUs (Intel Xeon).", "Together these used 16 vCPU-hours."]}}